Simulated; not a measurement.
{"formula": "Ba2AgUS5", "space_group": "Cmc2_1", "property": "band gap", "method": {"name": "HSE06, without phonons or spin–orbit coupling", "program": "dft", "known_error": "We have no test on such magnets, and in our tests on four magnetic dioxides of actinides HSE06 missed the measured gap by 0.3 eV on average."}, "notes": ["Whether the gap is direct is judged in the zone of the magnetic cell, which is twice as large as the crystal's primitive cell and folds its bands.", "Spin–orbit coupling, which is left out, splits a partly filled f shell, and may change this gap markedly.", "The remaining notes are on the crystal's structure and ground state.", "A partly filled 5f shell has several states in r²SCAN, and a calculation can end in one that is up to 0.1 eV per atom above the lowest, with another gap and another ranking of the magnetic orders.", "The ground state's moments on uranium are the spins alone, without the orbital moments that spin–orbit coupling brings. The real moments on uranium, and their order, may be quite different, or they may vanish.", "r²SCAN puts the filled 5f levels of uranium too high and the empty ones too low, so the real gap may be much wider than r²SCAN's.", "r²SCAN+rVV10 can choose the wrong magnetic order, or give one to a crystal that really has none."], "caution": "The crystal's structure or ground state is in some doubt; see the notes after the results.", "values": {"band_gap_eV": 1.43, "gap_type": "indirect", "least_direct_gap_eV": 1.49, "band_gap_with_spin_orbit_eV": null}, "structure": {"cell": {"a": 4.165, "b": 17.827, "c": 12.699}, "sites": [["Ag", "4a", 0, 0.0567, 0], ["Ba", "4a", 0, 0.379, 0.1271], ["Ba", "4a", 0, 0.3932, 0.7533], ["U", "4a", 0, 0.2962, 0.426], ["S", "4a", 0, 0.0031, 0.6739], ["S", "4a", 0, 0.1524, 0.4369], ["S", "4a", 0, 0.1998, 0.064], ["S", "4a", 0, 0.2131, 0.7903], ["S", "4a", 0, 0.4357, 0.3898]], "relaxed_in": "r²SCAN+rVV10", "starting_structure": "a calculated one from the Alexandria database"}, "ground_state": {"method": "r²SCAN+rVV10", "program": "dft", "energy_above_hull_meV_per_atom": 23, "band_gap_eV": 0.5, "band_gap_with_spin_orbit_eV": 0.36, "magnetic_order": "antiferromagnetic"}, "notes_on_the_results": {"notes": ["HSE06 with spin–orbit coupling isn't set up here for magnets. The change that the coupling makes in r²SCAN+rVV10 would leave a gap of 1.29 eV, but what it does to this partly filled shell there needn't hold in HSE06.", "The remaining notes are on the crystal's structure and ground state.", "The ground state's band edges weren't searched for again with spin–orbit coupling, so its gap with that may be too wide."]}, "run_times": {"this_property": ["HSE06 single point with band energies, 2 runs (36 atoms, 6 k-points, bands at 8 k-points, spin-polarised): 20 to 26 min each on 32 vCPUs (Intel Xeon).", "PBEsol+U single point, 2 runs (36 atoms, 4 k-points, spin-polarised): 38 s to 12 min each on 4 vCPUs (Intel Xeon).", "PBEsol+U search for the lowest filling of the orbitals (36 atoms, 4 k-points, spin-polarised, light settings): 1.8 min on 4 vCPUs (Intel Xeon).", "Together these used 25 vCPU-hours."]}}